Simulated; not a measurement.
{"formula": "AgCuZrSe3", "space_group": "P2_1/m", "property": "band gap under pressure", "method": {"name": "r²SCAN, from cells of slightly less and more volume with the shape and atoms relaxed, at 0 K", "program": "dft", "known_error": "In our tests of r²SCAN on nine mostly stiff crystals without moments, the gap's dE/d ln V was on average 1.0 eV from the measured one and its dE/dP 7 meV per GPa, though a soft crystal's error per GPa can be many times that."}, "notes": ["The remaining notes are on the crystal's structure and ground state.", "r²SCAN puts Cu's and Ag's filled d levels too high, so such a compound's gap is typically 0.6 to 1.1 eV too narrow, and can close."], "caution": "Some of these results are doubtful; see the notes after them.", "structure": {"cell": {"a": 7.7, "b": 3.835, "c": 9.183, "beta": 104.47}, "sites": [["Ag", "2e", 0.1505, 0.25, 0.1634], ["Cu", "2e", 0.4191, 0.25, 0.9057], ["Zr", "2e", 0.8058, 0.25, 0.3268], ["Se", "2e", 0.4192, 0.25, 0.647], ["Se", "2e", 0.751, 0.25, 0.0264], ["Se", "2e", 0.9247, 0.25, 0.6427]], "relaxed_in": "r²SCAN", "starting_structure": "a calculated one from the Open Quantum Materials Database"}, "values": {"gap_slope_with_pressure_meV_per_GPa": null, "gap_slope_with_log_volume_eV": null, "least_direct_gap_slope_with_log_volume_eV": null, "hydrostatic_bulk_modulus_GPa": null}, "ground_state": {"method": "r²SCAN", "program": "dft", "energy_above_hull_meV_per_atom": 24, "band_gap_eV": 0.43, "magnetic_order": "none"}, "notes_on_the_results": {"notes": ["Under pressure the structure rearranges, with atoms moving by up to 0.15 Å, so the numbers that follow may be far off, and don't count as results. With 2% less and more volume (steps of 0.02 in ln V), and the shape and atoms relaxed, the pressure changes by +0.74 and −0.55 GPa, which is a bulk modulus of 32.3 GPa. Each 1% of volume changes a by 1.08%, b by 0.11% and c by −0.14%, and the angles too. The r²SCAN gap changes by −39 meV when squeezed and by +66 meV when stretched. Those make no single slope. The squeezed side alone gives a dE/d ln V of 1.95 eV and the stretched side 3.32, and neither counts as a result. The least direct gap changes by −38 meV when squeezed and by +50 meV when stretched. Those make no single slope. The squeezed side alone gives a dE/d ln V of 1.88 eV and the stretched side 2.52, and neither counts as a result."]}, "run_times": {"this_property": ["r²SCAN relaxation in a fixed cell, 9 runs (12 atoms, 150 k-points): from 21 s (4 steps) to 33 s (7 steps) on 16 vCPUs (AMD EPYC), summing to 4.0 min.", "r²SCAN single point with band energies, 3 runs (12 atoms): from 14 s (84 k-points, bands at 61 k-points) to 15 s (80 k-points, bands at 64 k-points) on 16 vCPUs (AMD EPYC), summing to 43 s.", "Together these used 75 vCPU-minutes."]}}